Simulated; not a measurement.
{"formula": "SrAgScTe3", "space_group": "Pnma", "property": "effective masses", "method": {"name": "r²SCAN+rVV10 without spin–orbit coupling or phonons, as the bare bands' conductivity masses, averaged over each edge's carriers at 300 K", "program": "The DFT code and BoltzTraP2 26.3.1", "known_error": "In our tests against HSE06 with spin–orbit coupling, r²SCAN's mean masses were 8% off for the electrons of 12 semiconductors and 13% off for the holes of nine, which were mostly too light."}, "notes": ["A carrier's mass is the harmonic mean over directions.", "The distance to the next band is the least at one k-point, among the states within 0.1 eV of the edge.", "Spin–orbit coupling on its heavy atoms can change the masses markedly.", "The remaining notes are on the crystal's structure and ground state.", "r²SCAN+rVV10 puts Cu's and Ag's filled d levels too high, so such a compound's gap is typically 0.6 to 1.1 eV too narrow, and can close.", "With spin–orbit coupling a gap in r²SCAN+rVV10 is usually too narrow, so it needn't be nearer the real one than the gap without."], "caution": "The crystal's structure or ground state is in some doubt; see the notes after the results.", "values": {"electron_mass_mₑ": 0.84, "electron_masses_by_direction_mₑ": {"along b": 0.38, "along a": 1.3, "along c": 5.0}, "electron_density_of_states_mass_mₑ": 1.2, "effective_density_of_conduction_states_at_300_K_per_cm3": 3.4e+19, "conduction_bottom_at": "Γ", "distance_to_the_next_conduction_band_eV": 0.0, "hole_mass_mₑ": 0.41, "hole_masses_by_direction_mₑ": {"along b": 0.19, "along c": 0.84, "along a": 1.1}, "hole_density_of_states_mass_mₑ": 0.53, "effective_density_of_valence_states_at_300_K_per_cm3": 9.6e+18, "valence_top_at": "Γ", "distance_to_the_next_valence_band_eV": 0.11}, "structure": {"cell": {"a": 14.368, "b": 4.301, "c": 11.276}, "sites": [["Ag", "4c", 0.0075, 0.25, 0.0859], ["Sr", "4c", 0.2756, 0.25, 0.5511], ["Sc", "4c", 0.4871, 0.25, 0.8296], ["Te", "4c", 0.1172, 0.25, 0.8683], ["Te", "4c", 0.1451, 0.25, 0.2616], ["Te", "4c", 0.3987, 0.25, 0.0643]], "relaxed_in": "r²SCAN+rVV10", "starting_structure": "a calculated one from the Open Quantum Materials Database"}, "ground_state": {"method": "r²SCAN+rVV10", "program": "dft", "energy_above_hull_meV_per_atom": 0, "magnetic_order": "none"}, "notes_on_the_results": {"notes": ["The remaining notes are on the crystal's structure and ground state.", "The ground state's band edges weren't searched for again with spin–orbit coupling, so its gap with that may be too wide."]}, "run_times": {"this_property": ["r²SCAN+rVV10 single point with band energies, 6 runs (24 atoms, 40 k-points): from 25 s (bands at 24 k-points) to 85 s (bands at 166 k-points) on 16 vCPUs (AMD EPYC), summing to 6.0 min.", "BoltzTraP2, band interpolation and Boltzmann transport (24 atoms, 9 bands, 459 irreducible k-points): 8 s on 4 vCPUs (AMD EPYC).", "Together these used 97 vCPU-minutes."]}}